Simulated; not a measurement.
{"formula": "InGa3N4", "space_group": "P-43m", "property": "effective masses", "method": {"name": "r²SCAN without spin–orbit coupling or phonons, as the bare bands' conductivity masses, averaged over each edge's carriers at 300 K", "program": "The DFT code and BoltzTraP2 26.3.1", "known_error": "In our tests against HSE06 with spin–orbit coupling, r²SCAN's mean masses were 8% off for the electrons of 12 semiconductors and 13% off for the holes of nine, which were mostly too light."}, "notes": ["The distance to the next band is the least at one k-point, among the states within 0.1 eV of the edge.", "The remaining notes are on the crystal's structure and ground state.", "The gap in r²SCAN is typically 20 to 30% too narrow, by our tests."], "structure": {"cell": {"a": 4.623}, "sites": [["In", "1a", 0, 0, 0], ["Ga", "3c", 0, 0.5, 0.5], ["N", "4e", 0.2645, 0.2645, 0.2645]], "relaxed_in": "r²SCAN", "starting_structure": "a calculated one from the Alexandria database"}, "values": {"electron_mass_mₑ": 0.14, "electron_density_of_states_mass_mₑ": 0.13, "effective_density_of_conduction_states_at_300_K_per_cm3": 1.2e+18, "conduction_bottom_at": "Γ", "distance_to_the_next_conduction_band_eV": 2.28, "hole_mass_mₑ": 1.1, "hole_density_of_states_mass_mₑ": 3.9, "effective_density_of_valence_states_at_300_K_per_cm3": 1.9e+20, "valence_top_at": "Γ", "distance_to_the_next_valence_band_eV": 0.0}, "ground_state": {"method": "r²SCAN", "program": "dft", "energy_above_hull_meV_per_atom": 55, "magnetic_order": "none"}, "notes_on_the_results": {"notes": ["Three bands meet at the valence top."]}, "run_times": {"this_property": ["r²SCAN single point with band energies, 5 runs (8 atoms, 5×5×5 k-mesh): from 4 s (bands at 1 k-point) to 11 s (bands at 221 k-points) on 4 vCPUs (AMD EPYC), summing to 40 s.", "r²SCAN single point with band energies, 2 runs (8 atoms, 5×5×5 k-mesh, bands at 320 k-points): 4 to 7 s each on 16 vCPUs (AMD EPYC).", "BoltzTraP2, band interpolation and Boltzmann transport (8 atoms, 4 bands, 511 irreducible k-points): 14 s on 4 vCPUs (AMD EPYC).", "Together these used 6.5 vCPU-minutes."]}}